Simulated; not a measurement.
{"formula": "K2Cr2NpS6", "space_group": "C2/m", "property": "orbital make-up of the electronic states", "method": {"name": "r²SCAN, with Löwdin's projections of the states", "program": "our DFT code", "known_error": "In our tests on 61 crystals, our DFT code and VASP agreed within 0.05 eV on a centre and 1 point on a share nine times in ten, but another choice of orbitals often changes a share by 10 to 60% of itself, and typically moves a centre by 0.1 eV, or by 0.3 for an early metal's d and 0.7 for a metal's p."}, "notes": ["Our DFT code projects the states on free atoms' orbitals, made orthogonal by Löwdin's method, and our own script averages over energy, so counts and shares are approximate.", "A shell's centre is the mean energy of the middle 80% of its filled states, over all its element's atoms, and its marks are the means around their 10% and 90% points. Its count includes its share of the bonds, so a formally empty shell has one too.", "Energies are from the valence-band top, and states are counted down to −12 eV, or −17 for K 3p, Cr 3d, Np 6d and S 3p. A shell may have gaps between its marks, so its centre is a mean and needn't be a level. Weight in a distant band can pull a mark far out, and the centre too.", "In reality the 5f states of Np are much changed by spin–orbit coupling and by correlation, which are left out, so their figures are only a rough guide.", "The shares of the highest filled and the lowest empty state are means over any states that are degenerate with them. Those within 0.3 eV can differ, since a flatter band nearby can outweigh that state.", "The rest of the states lies in shells that aren't named, such as most elements' outer s, or in no orbital, as between the atoms. Most metals' empty p shells aren't projected on, so their neighbours' counts and shares take in part of that weight.", "The d shell of Np is wide enough to take in part of the neighbours' states, so its weight in the filled states can be too high.", "The remaining notes are on the crystal's structure and ground state.", "A partly filled 5f shell has several states in r²SCAN, and a calculation can end in one that is up to 0.1 eV per atom above the lowest, with another gap and another ranking of the magnetic orders.", "The ground state's moments on neptunium are the spins alone, without the orbital moments that spin–orbit coupling brings. The real moments on neptunium, and their order, may be quite different, or they may vanish.", "r²SCAN puts the filled 5f levels of neptunium too high and the empty ones too low, so the real gap may be much wider than r²SCAN's.", "r²SCAN can choose the wrong magnetic order, or give one to a crystal that really has none."], "caution": "The crystal's structure or ground state is in some doubt; see the notes after the results.", "structure": {"cell": {"a": 6.317, "b": 11.107, "c": 7.748, "beta": 105.16}, "sites": [["K", "4g", 0, 0.1619, 0], ["Cr", "4h", 0, 0.3333, 0.5], ["Np", "2c", 0, 0, 0.5], ["S", "4i", 0.3037, 0, 0.3147], ["S", "8j", 0.2375, 0.1809, 0.6828]], "relaxed_in": "r²SCAN", "starting_structure": "a calculated one from the Alexandria database"}, "values": {"filled_shells": {"K 3p": {"electrons_per_atom": 6.0, "centre_eV": -13.9, "lower_mark_eV": -14.1, "upper_mark_eV": -13.6}, "Cr 3d": {"electrons_per_atom": 4.6, "centre_eV": -2.09, "lower_mark_eV": -4.6, "upper_mark_eV": -0.7}, "Np 6d": {"electrons_per_atom": 2.3, "centre_eV": null, "lower_mark_eV": null, "upper_mark_eV": -1.7}, "Np 5f": {"electrons_per_atom": 4.0, "centre_eV": -0.54, "lower_mark_eV": -2.1, "upper_mark_eV": -0.1}, "S 3p": {"electrons_per_atom": 4.7, "centre_eV": -2.5, "lower_mark_eV": -4.1, "upper_mark_eV": -1.0}}, "shares_within_0.3_eV_of_the_valence_band_top_percent": {"Np 5f": 80, "S 3p": 13, "Cr 3d": 5, "the rest": 1}, "shares_within_0.3_eV_of_the_conduction_band_bottom_percent": {"Np 5f": 46, "Cr 3d": 29, "S 3p": 16, "Np 6d": 2, "the rest": 7}, "shares_of_the_highest_filled_state_percent": {"Np 5f": 71, "S 3p": 20, "Cr 3d": 8, "the rest": 1}, "shares_of_the_lowest_empty_state_percent": {"Np 5f": 42, "Cr 3d": 36, "S 3p": 11, "Np 6d": 2, "the rest": 9}, "other_spins_edge_below_the_valence_band_top_eV": 0.62, "other_spins_edge_above_the_conduction_band_bottom_eV": 0.91, "top_and_bottom_have_opposite_spins": false}, "ground_state": {"method": "r²SCAN", "program": "our DFT code", "energy_above_hull_meV_per_atom": 2, "magnetic_order": "ferromagnetic", "kind_of_order_is_decided_in_this_method": false}, "notes_on_the_results": {"notes": ["Part of Np 6d lies far down, among the s bands, which pull its lower mark down to −12.4 eV, and can pull its centre too, which comes out at −4.84 eV, so neither is given as a value.", "The highest energy at which K 3p holds most of the states is −13.72 eV, and the next band begins 0.25 eV above that.", "The remaining notes are on the crystal's structure and ground state.", "The magnetic order is undecided, since the runs disagree on how the lowest states rank.", "The magnetic order is in doubt, since the runs that ranked the orders may have filled the orbitals differently."]}, "run_times": {"this_property": ["Our DFT code, r²SCAN single point with density of states (11 atoms, 100 k-points, 968-point k-mesh for the density of states, spin-polarised): 2.6 min on 16 vCPUs (Intel Xeon)."]}}